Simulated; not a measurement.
{"formula": "KNaMoF6", "space_group": "P-31c", "property": "Bader charges", "method": {"name": "r²SCAN+U (U = 2.7 eV on Mo), with Bader's analysis of the density", "program": "our DFT code", "known_error": "In our tests on over 100 crystals, our DFT code's and VASP's mean charges of an element differed by 0.01 e in the median, and by about 0.3 e at most, in perchlorates, where our DFT code's match a calculation with all the electrons."}, "notes": ["A Bader charge is not an oxidation state: in a salt it's usually smaller, and in an alloy it also counts how the atoms share the space.", "Our own script averages the atoms' charges, and gives any maximum of the density on a bond between two like atoms of a non-metal or metalloid to those atoms.", "The remaining notes are on the crystal's structure and ground state.", "The gap in r²SCAN+U may be too narrow, but a U on Mo or W can also open a gap in a crystal that is really a metal.", "r²SCAN+U can choose the wrong magnetic order, or give one to a crystal that really has none."], "caution": "The crystal's structure or ground state is in some doubt; see the notes after the results.", "values": {"mean_charges_e": {"K": 0.92, "Na": 0.91, "Mo": 2.62, "F": -0.74}, "mean_basin_volumes_Å3": {"K": 20.7, "Na": 8.3, "Mo": 10.5, "F": 17.7}}, "structure": {"cell": {"a": 5.704, "c": 10.977}, "sites": [["K", "2b", 0, 0, 0], ["Na", "2c", "1/3", "2/3", 0.25], ["Mo", "2d", "2/3", "1/3", 0.25], ["F", "12i", 0.0441, 0.3888, 0.6479]], "relaxed_in": "r²SCAN+U (U = 2.7 eV on Mo)", "starting_structure": "a calculated one from the Alexandria database"}, "ground_state": {"method": "r²SCAN+U", "program": "our DFT code", "energy_above_hull_meV_per_atom": 22, "magnetic_order": "ferromagnetic", "kind_of_order_is_decided_in_this_method": false}, "notes_on_the_results": {"notes": ["The basins leave out 6% of the cell, where the density is under 0.001 electrons per bohr³.", "The remaining notes are on the crystal's structure and ground state.", "The magnetic order is undecided, since the lowest states are too close to rank with confidence."]}, "run_times": {"this_property": ["Our DFT code, r²SCAN+U single point with Bader charges (18 atoms, 196 k-points, spin-polarised): 23 s on 16 vCPUs (Intel Xeon)."]}}